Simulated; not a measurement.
{"step": "SiH3CH2CHCH2* → CH2CHCH2* + SiH3*", "face": "PtSi(011)", "about": "Part of a network of reactions for the thermal atomic layer deposition of PtSi on itself. The slab was cut from the crystal at rev-vdW-DF2's lattice (a = 5.657, b = 3.626, c = 5.967 Å), and is 8.2 Å thick, with its lowest 50% of atoms held and Si outermost. In rev-vdW-DF2 it had the lowest surface energy of 37 endings of 9 low-index faces that aren't polar, each in its smallest cell, at chemical potentials midway between those of the film's equilibria with its two neighbouring solids. In rev-vdW-DF2's tests of this slab with Cl, CO and an adatom, a finer k-mesh than the energies' moved an energy of adsorption by up to 0.02 eV (1.4%), and more held layers by 0.11 eV (9.7%), where the percentages are of those energies' mean size.", "method": "Plane-wave PAW DFT in our DFT code. rev-vdW-DF2 made the structures and vibrations, from starts that learned potentials proposed, and r²SCAN+rVV10, optB88-vdW and RPBE are single points on those structures. optB88-vdW is close kin to rev-vdW-DF2, so their agreement shows little, and RPBE has no dispersion, so it binds large fragments too weakly. A star marks what is adsorbed. Each fragment is alone in its cell on a clean face, where a film that grows is crowded and rough. Energies are electronic, with no zero-point energy unless they say so. The slab is Pt48Si48, with its lowest 48 atoms held, in a cell of 1.58 nm² by 27.5 Å, with a dipole correction. Its k-mesh is 2×2 shifted for structures and 2×2 shifted for energies, which are extrapolated from a Gaussian smearing of 0.2 eV. Each energy had a search for lower electronic states. rev-vdW-DF2's also tested for a magnet, and the other methods have spin only where it found one. Wavenumbers are with the slab held still, so by the reduced mass the stretch of a bond to one of its atoms is too low, by up to about half where that atom is much the lighter. Reactants and products are each at their lowest found, and apart, from runs that aren't among those timed here. For a metal complex that any cycle doses, a whole silane, H2, O2, O3 and N2O, that is only among the forms in which it lands from the gas. Free molecules and solids were relaxed in rev-vdW-DF2 too, in cells and meshes of their own, and each method has one cutoff for them and the slab. Atoms count as bonded within 1.22 times the sum of their covalent radii plus 0.1 Å, and hollows of different stacking aren't told apart.", "search": "The learned potential PET-MAD began 36 scans and 80 guesses with the bonds half made, and refined the lowest, which it also tried at 24 other places. Another learned potential climbed from 32 copies of the lowest tops. DFT tried 3 of the lowest paths, and a lower one may exist. Moves between sites and conformers are taken to be faster than the step. One calculator jumped between all these structures, which is the likely cause of any warning on its trajectory's energy.", "known_errors": ["Against 15 barriers of small molecules on Ru, Rh, Ir and NiAl, derived from measurements (three are those of functionals that match molecular beams, one of them RPBE), the mean absolute error was 0.41 eV (46% of the mean size) in rev-vdW-DF2, 0.50 (55%) in r²SCAN+rVV10, 0.35 (39%) in optB88-vdW and 0.16 (18%) in RPBE. On average rev-vdW-DF2 put the 7 from the gas 0.56 eV (77%) too low, the 5 splittings on the surface 0.29 eV (31%) too low and the 3 recombinations 0.28 eV (22%) too high. In rev-vdW-DF2, 29 differences between them of over 0.2 eV (0.87 on average) were 58% off, and 86% had the right sign. So rev-vdW-DF2 missed our pass mark (0.2 eV and 25%, with differences under 50% off and 85% right in sign). RPBE met it. Trends between faces are barely tested. No measured case had a halogen, a precursor or a large ligand, or was on Mo or a silicide.", "A random 162 steps were searched again on PET-MAD alone, about three times as hard and from another seed. In rev-vdW-DF2 its top was over 0.1 eV lower (about 14% of a typical barrier) in 24, and that much higher in 11. Only 10 of the lower ones were converged saddles that lead to the products, and those were at most 0.5 eV lower.", "As a test of the program alone, VASP made r²SCAN+rVV10 single points on the same structures for 1099 steps of smaller fragments without spin. Its barriers differed from our DFT code's by a mean 0.004 eV (0.6% of their mean size), and by at most 0.03."], "outcome": "The top is a saddle that was converged on DFT's forces, with a negative curvature along its mode. DFT relaxations from its two sides gave the structures before and after it. Those could stop at 0.05 eV/Å, so either may be a shelf and no true minimum.", "top_above_the_reactants_eV": {"rev-vdW-DF2": 1.03, "r²SCAN+rVV10": 1.13, "optB88-vdW": 1.03, "RPBE": 1.07, "range": "0.10 eV, 9% of their mean size (0.10 eV without RPBE)"}, "top_above_the_free_molecule_eV": {"rev-vdW-DF2": -0.67, "r²SCAN+rVV10": -0.91, "optB88-vdW": -0.68, "RPBE": 0.27, "range": "1.18 eV, 187% of their mean size (0.24 eV without RPBE)", "signs": "differ, but only by RPBE's"}, "reaction_energy_eV": {"rev-vdW-DF2": -0.53, "r²SCAN+rVV10": -0.67, "optB88-vdW": -0.43, "RPBE": -0.48, "range": "0.24 eV, 45% of their mean size (0.24 eV without RPBE)", "signs": "agree"}, "rates": {"about": "By transition-state theory, at kT/h over the highest in free energy of the top and the two sides, with no tunnelling, diffusion or count of equivalent paths. Where two fragments meet, a constant is per site, and is to be multiplied by both coverages. The adsorbate's atoms vibrate harmonically on a rigid slab, with imaginary modes and those under 50 cm⁻¹ raised to that, which understates the entropy of what is loosely bound.", "°C": [200, 300, 400], "forward": {"rev-vdW-DF2_zero_point_change_to_the_top_eV": -0.05, "rev-vdW-DF2_prefactor_over_the_top_at_300_°C_per_s": "8.3e+12", "log10_rate_constant_per_s": {"rev-vdW-DF2": [2.3, 4.2, 5.6], "r²SCAN+rVV10": [1.3, 3.4, 4.9], "optB88-vdW": [2.3, 4.2, 5.6], "RPBE": [1.9, 3.9, 5.3], "range": [1.0, 0.8, 0.7], "range_without_RPBE": [1.0, 0.8, 0.7]}}, "backward": {"rev-vdW-DF2_zero_point_change_to_the_top_eV": 0.0, "rev-vdW-DF2_prefactor_over_the_top_at_300_°C_per_s": "6.7e+12", "log10_rate_constant_per_s": {"rev-vdW-DF2": [-3.8, -0.9, 1.2], "r²SCAN+rVV10": [-6.4, -3.0, -0.6], "optB88-vdW": [-2.8, -0.1, 1.9], "RPBE": [-3.8, -0.8, 1.2], "range": [3.6, 2.9, 2.5], "range_without_RPBE": [3.6, 2.9, 2.5]}}, "from_the_gas": {"about": "Of an ideal gas that is trapped at every collision, and then either leaves or takes this step, on 15 sites a nm².", "collisions_per_site_and_s_at_10_Pa": [9500.0, 8600.0, 8000.0], "log10_chance_per_collision": {"rev-vdW-DF2": [0.0, -0.2, -0.6], "r²SCAN+rVV10": [0.0, 0.0, 0.0], "optB88-vdW": [0.0, -0.1, -0.5], "RPBE": [-8.6, -7.9, -7.5], "range": [8.6, 7.9, 7.5], "range_without_RPBE": [0.0, 0.2, 0.6]}}}, "in_rev-vdW-DF2": {"apart": {"SiH3CH2CHCH2*": "C to 1 Si (×2)", "CH2CHCH2*": "C to 1 Si (×2); C to 1 Pt", "SiH3*": "Si to 1 Si"}, "along_the_path": {"before": {"eV_against_the_top_on_the_structures_mesh": -0.09, "parting_C6–Si9_Å": 1.95, "bonded": "C to 1 Si"}, "top": {"eV_against_the_top_on_the_structures_mesh": 0.0, "parting_C6–Si9_Å": 2.11, "bonded": "C to 1 Si"}, "after": {"eV_against_the_top_on_the_structures_mesh": -1.53, "parting_C6–Si9_Å": 5.18, "bonded": "C to 1 Si (×2); Si to 1 Si"}}, "at_the_top": {"bonds_to_the_slab_Å": {"C1–Si(s)": [1.98]}, "own_bonds_Å": {"C1–C4": 1.45, "C4–C6": 1.41, "C6–Si9": 2.11, "Si9–H10": 1.49, "Si9–H11": 1.48, "Si9–H12": 1.48}, "bader_charge_e": -0.19, "bader_charges_e": {"C1": -0.54, "C4": -0.01, "C6": -0.39, "Si9": 2.43}, "work_function_eV": {"clean": 5.07, "with_it": 4.3}, "largest_move_of_a_slab_atom_Å": 0.09, "wavenumbers_cm-1": "176i 58 110 119 139 178 186 189 292 357 500 595 653 676 730 790 797 862 887 916 993 1022 1030 1199 1228 1359 1412 1477 2126 2179 2207 2943 2971 3011 3028 3055", "structure_Å": "C1 0.00 0.00 1.89; H2 -0.66 0.88 1.97; H3 -0.53 -0.92 2.18; C4 1.26 0.20 2.57; H5 1.73 1.18 2.45; C6 1.96 -0.77 3.32; H7 2.65 -0.35 4.07; H8 1.37 -1.62 3.68; Si9 3.42 -1.81 2.21; H10 3.98 -2.66 3.30; H11 2.48 -2.46 1.27; H12 4.26 -0.66 1.79; Si(s) 0.28 -0.12 -0.07"}}, "notes": ["SiH3CH2CHCH2* is taken as it lands from the gas, with no full bond from its Si to the slab. A form with one may be much lower, and may be the one in which it lands on another face."], "run_times": ["a search for a fragment's poses with the learned potential PET-MAD (108 atoms): 783 s on 16 vCPUs (AMD EPYC).", "a search for a step's saddles with the learned potential PET-MAD (108 atoms): 3,435 s on 16 vCPUs (AMD EPYC).", "rev-vdW-DF2 search for a saddle and its ends in our DFT code, with the learned potential PET-MAD choosing the steps, 2 runs (108 atoms): 1,304 to 3,142 s each on 16 vCPUs (Intel Xeon).", "rev-vdW-DF2 relaxation of a slab in our DFT code (96 atoms): 43 s on 16 vCPUs (AMD EPYC).", "rev-vdW-DF2 single point on a slab in our DFT code, with a search for lower electronic states, 3 runs (96 to 108 atoms): 36 to 480 s each on 16 vCPUs (AMD EPYC, Intel Xeon).", "r²SCAN+rVV10 single point on a slab in our DFT code, with a search for lower electronic states, 2 runs (96 to 108 atoms): 139 to 192 s each on 16 vCPUs (AMD EPYC).", "optB88-vdW single point on a slab in our DFT code, with a search for lower electronic states, 2 runs (96 to 108 atoms): 39 to 114 s each on 16 vCPUs (AMD EPYC, Intel Xeon).", "RPBE single point on a slab in our DFT code, with a search for lower electronic states, 2 runs (96 to 108 atoms): 25 to 58 s each on 16 vCPUs (AMD EPYC, Intel Xeon).", "searches for saddles and their ends with a learned potential, and not DFT (108 atoms): 9 s on one shared H100.", "rev-vdW-DF2 force constants of an adsorbate by finite differences in our DFT code, 2 runs (108 atoms): 855 to 1,538 s each on 16 vCPUs (AMD EPYC, Intel Xeon)."]}